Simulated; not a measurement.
{"formula": "PdS2", "space_group": "Pbca", "property": "relaxed structure and ground state", "method": {"name": "r²SCAN+rVV10", "program": "dft", "in_general": "The crystal is relaxed with density functional theory in a plane-wave PAW code, using r²SCAN+rVV10, with spin. That is r²SCAN, a meta-GGA functional, with the nonlocal rVV10 term for dispersion forces. DFT starts from a learned potential's guess (PET-MAD or PET-OMat) where that lies near the starting structure, and from the starting structure too where the guess goes far. A few collinear magnetic orders are tried wherever a moment survives, and the relaxation keeps the starting symmetry unless such an order lowers it. All this is at 0 K, for perfectly ordered crystals, without zero-point energy, spin–orbit coupling or a Hubbard U."}, "values": {"volume_Å3_per_atom": 19.08, "density_g_per_cm3": 4.95, "formation_energy_eV_per_atom": -0.343, "cohesive_energy_eV_per_atom": 3.88, "band_gap_eV": 0.07, "least_direct_gap_eV": 0.98, "magnetic_order": "none"}, "structure": {"cell": {"a": 5.479, "b": 5.562, "c": 7.512}, "sites": [["Pd", "4a", 0, 0, 0], ["S", "8c", 0.1049, 0.1104, 0.4175]], "relaxed_in": "r²SCAN+rVV10", "starting_structure": "a measured one from the Crystallography Open Database", "before_relaxation": {"space_group": "Pbca", "cell": {"a": 5.46, "b": 5.541, "c": 7.531}, "sites": [["Pd", "4a", 0, 0, 0], ["S", "8c", 0.107, 0.112, 0.425]]}}, "measured": ["Measured at an unlisted temperature: a = 5.460 Å, b = 5.541 Å and c = 7.531 Å (Grønvold and Røst, Acta Crystallographica 10, 329, 1957; COD 2310589). The relaxed volume is 0.5% larger. In the measured cell, the relaxed fractional coordinates put every atom within 0.06 Å of its measured place."], "notes_on_the_results": {"notes": ["Relaxed PdS₂: space group Pbca, 12 atoms in the primitive cell, 19.08 Å³ per atom, 4.95 g/cm³", "Neighbours: Pd has 6 S (4 at 2.33 and 2 at 3.25 Å) [PdS₄ square, angles 87 to 93°; 4 more S at 3.43 to 3.50 Å]. S has 1 S at 2.09 Å and 3 Pd (2 at 2.33 and 1 at 3.25 Å). The shortest Pd–Pd distance is 3.90 Å.", "The strongest bonds, judged by their lengths, form layers, and the shortest contact between those is Pd–S at 3.25 Å.", "Formation energy: −0.343 eV per atom, from fcc Pd (space group Fm-3m, ferromagnetic in r²SCAN+rVV10, unlike the real metal; the moments lower it by about 10 meV per atom) and orthorhombic S₈ (space group Fddd).", "Magnetism: no moments survive from a start with parallel spins.", "Band gap (r²SCAN+rVV10): 0.07 eV, indirect, from Γ to a point near k = (0.4, 0.46, 0). The least direct gap is 0.98 eV, at a point near k = (0.26, 0, 0). Here k is in the reciprocal axes of the conventional cell."]}, "run_times": {"this_calculation": ["r²SCAN+rVV10 single point, 4 runs (12 atoms): from 6 s (72 k-points, light settings) to 34 s (36 k-points, spin-polarised) on 4 vCPUs (Intel Xeon), summing to 76 s.", "r²SCAN+rVV10 relaxation, 2 runs (12 atoms): 11 s (200 k-points, 2 steps) and 32 s (72 k-points, 10 steps) on 16 vCPUs (Intel Xeon).", "r²SCAN+rVV10 single point with band energies (12 atoms, 96 k-points, bands at 117 k-points): 8 s on 16 vCPUs (Intel Xeon).", "r²SCAN+rVV10 single point with band energies, 2 runs (12 atoms, 96 k-points, bands at 16 k-points): 14 to 15 s each on 4 vCPUs (Intel Xeon).", "Together these used 21 vCPU-minutes."]}}